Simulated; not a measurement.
{"material": "amorphous SiO₂/largely crystalline HfO₂ with an oxide layer of 50% Al and 50% Zr", "family": "dipole layers between amorphous silica and largely crystalline hafnia", "design": {"dopant": "Al", "codopant": "Zr", "share": 50}, "added_cations_1e14_per_cm2": {"Al": 3.63, "Zr": 3.63}, "method": "Learned potentials made this structure. NEP89 quenched the two films, and PET-MAD relaxed them, and then, with every mass set to 25 u, melted the middle of the stack at 5000 K, held it at 3200 K for 4.5 ps, cooled it to 1400 K in 9 ps and then to 100 K, and relaxed it. r²SCAN at 500 eV (PAW, Γ point, dipole correction) then relaxed it for up to 12 steps, towards 0.12 eV/Å. Atoms tagged 0 stayed where the potentials put them, and those tagged 2 moved as one body. The undoped stacks' and crystalline oxides' values were calculated beforehand in the DFT code, with the same PAW files. A threshold shift is the vacuum step of a blank, which is the same stack with a layer of HfO₂, less this stack's.", "check_against_measurements": "This method missed its check: for six elements, differences between mean shifts were 0.32 V off, where 0.25 was allowed and predicting no change gives 0.44. That supports a large change's direction, and not its size. The other quantities are unchecked. Measured with Al alone, in other stacks: +40 mV for each 10¹⁴/cm² (Suarez-Segovia et al., IEEE Electron Device Letters), and +0.12 V for 0.56 nm of its oxide (Zheng et al., IEEE Transactions on Electron Devices, 2022). No measured shift was compared for Zr.", "limits": "There is no silicon channel, gate metal or fixed charge, and the layer was put at the interface by hand. The potentials have no explicit long-range electrostatics. PET-MAD's energies favour large dipoles more than r²SCAN's do, so it probably exaggerates differences between layers. The slab's free faces can set its gap. The melt's height is fixed by an assumed volume for each oxide, which the added thickness mostly repeats.", "note": "This is one small glass. Its step scatters from glass to glass by 0.6 to 1.2 V, depending on the layer, so only the mean of many is a prediction. A state's shares are as the DFT code divides it among the atoms, and another division would give other shares.", "zero_of_the_shifts": "The blank only adds HfO₂ to HfO₂, which should shift nothing, yet its vacuum step lies 0.26 ± 0.05 V from that of the stack with no layer, for an unknown cause. So the zero of these shifts is unsure by about that much, and those from the blank were mostly more negative than the measured ones.", "threshold_shift_of_all_cells_V": {"mean": 0.092, "standard_error": 0.076, "cells": 128, "mean_from_the_stack_with_no_layer": 0.357}, "r2SCAN": {"vacuum_step_hafnia_less_silica_eV": -1.221, "slab_gap_eV": 4.117, "highest_filled_state_shares": {"Si": 0.08, "O": 0.92, "Hf": 0.0, "Zr": 0.0, "Al": 0.0}, "lowest_empty_state_shares": {"Si": 0.0, "O": 0.39, "Hf": 0.6, "Zr": 0.01, "Al": 0.0}, "threshold_shift_V": -0.183, "largest_force_left_eV_per_angstrom": 0.117, "dopants": {"Al": {"effective_coordination_number": 4.34, "oxygen_bond_angstrom": 1.808, "share_of_its_oxygens_on_Si": 0.12, "share_of_its_oxygens_on_Hf": 0.82}, "Zr": {"effective_coordination_number": 4.82, "oxygen_bond_angstrom": 2.056, "share_of_its_oxygens_on_Si": 0.28, "share_of_its_oxygens_on_Hf": 0.61}}, "Si_O_Si_bridges": 43, "oxygens_on_one_Si": 9, "O_O_bonds": 0}, "structure_from_the_learned_potentials": {"cell_angstrom": [10.5, 10.5, 29.0], "elements": "Si O Si O O Si Si O Si O O O O Si O Si O O O O Si O Si O O Si Si Si O O O O Si O O Si O O O Si O O O Si O Si O O O O O O O Si Si O O O O O O O Si Si Si O Si O O Si O O O Hf O O O Hf Hf O Hf O O O O O O O O O O Hf O O O Hf O O O Hf O O O O O Hf O O O Hf O Hf O Hf Hf O Hf O O O O O Hf Hf O Hf Hf O O O Hf O Hf Hf O O Hf O O O Hf O Hf Hf O O Zr Al Al Zr O O O Zr O Al O O O O Al O O Zr O O", "tags": "0000110001101111111110100001111010101101010011010100110011100000000011001221112122121221222111111121221122212212212212111222111122122112212221111111111111111111111111", "positions_angstrom": [[4.75, 7.036, 8.73], [2.42, 5.132, 5.984], [0.911, 1.338, 6.249], [9.968, 1.146, 5.48], [8.576, 0.634, 12.037], [7.358, 5.691, 9.447], [4.015, 5.354, 6.362], [6.361, 6.863, 8.94], [9.177, 10.267, 5.913], [10.227, 8.185, 9.874], [6.064, 0.019, 11.825], [8.077, 5.046, 8.083], [0.866, 6.71, 14.035], [4.6, 0.351, 11.252], [6.508, 4.779, 10.522], [9.813, 6.563, 13.511], [2.597, 4.291, 10.704], [9.417, 7.705, 12.425], [4.637, 0.922, 9.722], [2.194, 8.684, 9.467], [2.041, 4.803, 9.396], [4.184, 5.686, 7.971], [3.034, 8.225, 10.775], [8.884, 2.545, 8.195], [4.571, 6.675, 5.574], [6.017, 2.934, 6.337], [1.333, 4.062, 6.578], [7.473, 0.013, 11.036], [2.203, 7.55, 11.92], [7.888, 8.992, 10.673], [3.71, 9.545, 11.37], [9.097, 10.41, 7.553], [9.089, 3.644, 12.734], [2.568, 8.235, 5.593], [3.867, 1.289, 12.367], [8.727, 3.839, 7.222], [0.749, 0.886, 12.248], [7.186, 0.954, 9.712], [7.56, 3.459, 6.132], [9.003, 7.831, 10.854], [10.188, 4.301, 6.584], [6.147, 5.961, 13.064], [1.618, 2.688, 5.743], [0.97, 7.788, 8.946], [1.318, 6.204, 9.091], [9.932, 1.323, 11.452], [4.386, 8.223, 7.67], [9.71, 2.929, 11.404], [6.209, 0.022, 7.589], [9.972, 0.743, 9.945], [0.701, 8.116, 7.411], [10.209, 9.089, 5.392], [9.675, 5.135, 12.782], [4.3, 2.569, 13.38], [6.171, 10.5, 5.959], [0.667, 1.459, 7.849], [8.495, 6.389, 10.342], [5.69, 4.67, 15.864], [4.15, 7.202, 10.19], [5.818, 1.536, 5.497], [7.659, 10.104, 5.383], [1.819, 3.884, 8.099], [4.148, 8.184, 6.047], [5.887, 1.155, 8.698], [1.2, 8.951, 6.107], [4.926, 4.071, 5.944], [9.696, 1.158, 8.439], [5.078, 9.391, 5.457], [2.84, 2.636, 14.069], [6.25, 4.62, 12.157], [1.77, 10.483, 6.119], [5.759, 2.565, 7.908], [6.75, 7.897, 19.997], [4.346, 2.52, 23.193], [0.345, 9.524, 21.605], [6.716, 4.402, 19.873], [1.905, 2.665, 18.075], [5.275, 9.493, 19.6], [7.012, 7.77, 22.09], [4.01, 9.416, 17.943], [4.348, 6.019, 23.192], [3.202, 0.771, 23.615], [9.684, 5.979, 17.686], [5.644, 7.769, 23.562], [1.501, 7.788, 19.766], [0.348, 6.022, 21.604], [5.596, 9.523, 21.606], [7.185, 6.37, 18.125], [0.393, 4.27, 23.559], [8.121, 2.52, 21.801], [8.124, 6.021, 21.799], [2.94, 0.879, 18.097], [9.474, 0.706, 19.796], [9.186, 6.577, 15.006], [4.21, 0.845, 19.689], [5.484, 6.118, 19.366], [7.09, 2.664, 18.175], [1.54, 0.766, 19.917], [8.452, 4.271, 23.612], [0.212, 5.999, 19.486], [5.593, 2.522, 21.606], [3.204, 7.772, 23.614], [1.492, 4.246, 20.034], [9.477, 7.633, 19.719], [0.342, 2.52, 21.602], [9.597, 2.52, 23.189], [3.201, 4.271, 23.617], [1.674, 7.896, 16.467], [5.643, 4.27, 23.562], [9.6, 9.52, 23.193], [9.022, 9.334, 18.052], [9.597, 6.02, 23.19], [0.396, 0.772, 23.561], [8.122, 4.549, 18.108], [1.76, 4.271, 22.088], [2.874, 9.522, 21.802], [5.371, 10.027, 16.331], [5.596, 6.02, 21.605], [0.818, 0.818, 15.355], [1.811, 5.757, 18.047], [4.431, 6.494, 17.648], [8.454, 0.773, 23.617], [4.348, 9.521, 23.191], [7.01, 0.771, 22.091], [9.528, 2.699, 13.961], [0.107, 9.513, 19.424], [8.008, 0.627, 18.208], [6.75, 0.731, 19.886], [2.871, 2.522, 21.804], [2.875, 6.02, 21.802], [5.486, 2.544, 19.428], [5.644, 0.772, 23.564], [1.76, 0.77, 22.087], [2.927, 7.619, 18.172], [4.208, 7.718, 19.861], [8.123, 9.521, 21.808], [1.762, 7.771, 22.088], [3.57, 6.712, 14.413], [8.453, 7.768, 23.616], [0.395, 7.772, 23.56], [7.01, 4.271, 22.088], [9.554, 4.149, 19.447], [1.994, 0.83, 13.717], [0.208, 2.346, 19.456], [5.696, 8.411, 15.38], [4.749, 1.977, 17.484], [6.277, 2.805, 16.094], [1.727, 9.696, 15.988], [2.576, 4.231, 18.634], [0.432, 6.198, 16.092], [9.691, 1.867, 17.661], [8.298, 3.663, 16.264], [7.033, 0.761, 16.308], [10.187, 2.637, 15.804], [5.388, 2.038, 14.462], [8.005, 7.925, 18.68], [3.313, 0.179, 16.037], [7.477, 3.7, 12.699], [0.729, 4.264, 15.892], [6.533, 9.437, 17.988], [2.306, 7.623, 13.635], [4.236, 4.236, 19.202], [4.906, 3.741, 12.461], [5.379, 6.441, 14.886], [1.352, 10.01, 17.78], [2.085, 9.316, 14.195]]}, "structure_after_r2SCAN": {"cell_angstrom": [10.5, 10.5, 29.0], "elements": "Si O Si O O Si Si O Si O O O O Si O Si O O O O Si O Si O O Si Si Si O O O O Si O O Si O O O Si O O O Si O Si O O O O O O O Si Si O O O O O O O Si Si Si O Si O O Si O O O Hf O O O Hf Hf O Hf O O O O O O O O O O Hf O O O Hf O O O Hf O O O O O Hf O O O Hf O Hf O Hf Hf O Hf O O O O O Hf Hf O Hf Hf O O O Hf O Hf Hf O O Hf O O O Hf O Hf Hf O O Zr Al Al Zr O O O Zr O Al O O O O Al O O Zr O O", "tags": "0000110001101111111110100001111010101101010011010100110011100000000011001221112122121221222111111121221122212212212212111222111122122112212221111111111111111111111111", "positions_angstrom": [[4.75, 7.036, 8.73], [2.42, 5.132, 5.984], [0.911, 1.338, 6.249], [9.968, 1.146, 5.48], [8.53, 0.733, 12.038], [7.386, 5.719, 9.445], [4.015, 5.354, 6.362], [6.361, 6.863, 8.94], [9.177, 10.267, 5.913], [10.258, 8.275, 9.864], [6.035, 0.015, 11.793], [8.077, 5.046, 8.083], [0.872, 6.945, 13.931], [4.584, 0.397, 11.225], [6.596, 4.842, 10.593], [9.814, 6.736, 13.436], [2.49, 4.272, 10.742], [9.371, 7.865, 12.369], [4.617, 0.924, 9.688], [2.223, 8.68, 9.404], [1.962, 4.781, 9.422], [4.184, 5.686, 7.971], [3.047, 8.28, 10.731], [8.884, 2.545, 8.195], [4.571, 6.675, 5.574], [6.017, 2.934, 6.337], [1.333, 4.062, 6.578], [7.456, 0.071, 11.026], [2.207, 7.589, 11.854], [7.879, 9.076, 10.594], [3.639, 9.632, 11.358], [9.097, 10.41, 7.553], [9.108, 3.831, 12.668], [2.568, 8.235, 5.593], [3.912, 1.41, 12.31], [8.727, 3.839, 7.222], [0.724, 1.134, 12.139], [7.167, 1.021, 9.719], [7.56, 3.459, 6.132], [8.997, 7.929, 10.79], [10.188, 4.301, 6.584], [6.128, 6.176, 13.045], [1.618, 2.688, 5.743], [0.97, 7.788, 8.946], [1.281, 6.2, 9.101], [9.844, 1.475, 11.414], [4.386, 8.223, 7.67], [9.528, 3.07, 11.283], [6.209, 0.022, 7.589], [9.916, 0.785, 9.956], [0.701, 8.116, 7.411], [10.209, 9.089, 5.392], [9.72, 5.313, 12.683], [4.352, 2.663, 13.368], [6.171, 10.5, 5.959], [0.667, 1.459, 7.849], [8.534, 6.479, 10.272], [5.801, 4.846, 15.637], [4.195, 7.269, 10.199], [5.818, 1.536, 5.497], [7.659, 10.104, 5.383], [1.819, 3.884, 8.099], [4.148, 8.184, 6.047], [5.887, 1.155, 8.698], [1.2, 8.951, 6.107], [4.926, 4.071, 5.944], [9.696, 1.158, 8.439], [5.078, 9.391, 5.457], [2.877, 2.803, 13.994], [6.281, 4.793, 12.225], [1.77, 10.483, 6.119], [5.759, 2.565, 7.908], [7.045, 8.163, 19.651], [4.625, 2.791, 22.933], [0.624, 9.794, 21.345], [6.971, 4.639, 19.632], [2.103, 2.924, 17.814], [5.505, 9.758, 19.32], [7.291, 8.04, 21.83], [4.123, 9.701, 17.737], [4.627, 6.289, 22.932], [3.482, 1.041, 23.355], [9.803, 6.507, 17.61], [5.924, 8.039, 23.303], [1.788, 8.054, 19.505], [0.627, 6.293, 21.345], [5.875, 9.793, 21.347], [7.375, 6.53, 17.852], [0.672, 4.54, 23.3], [8.401, 2.79, 21.542], [8.403, 6.291, 21.54], [3.126, 1.115, 17.892], [9.706, 0.961, 19.534], [9.216, 6.764, 14.934], [4.431, 1.099, 19.49], [5.72, 6.358, 19.078], [7.256, 2.933, 17.882], [1.786, 1.047, 19.686], [8.731, 4.541, 23.353], [0.519, 6.28, 19.288], [5.872, 2.792, 21.346], [3.483, 8.042, 23.354], [1.784, 4.528, 19.777], [9.778, 7.903, 19.675], [0.622, 2.79, 21.342], [9.876, 2.79, 22.93], [3.48, 4.541, 23.358], [1.772, 8.195, 16.305], [5.922, 4.54, 23.302], [9.879, 9.79, 22.933], [9.148, 9.5, 17.885], [9.876, 6.29, 22.93], [0.675, 1.042, 23.302], [8.343, 4.74, 17.915], [2.04, 4.541, 21.829], [3.153, 9.792, 21.543], [5.501, 10.517, 15.984], [5.875, 6.29, 21.345], [0.863, 1.031, 15.189], [2.037, 6.018, 17.78], [4.705, 6.801, 17.28], [8.733, 1.043, 23.357], [4.627, 9.791, 22.932], [7.29, 1.041, 21.832], [9.688, 2.862, 13.805], [0.292, 9.766, 19.224], [8.192, 0.84, 17.934], [6.999, 1.026, 19.646], [3.15, 2.792, 21.544], [3.154, 6.29, 21.543], [5.69, 2.761, 19.172], [5.923, 1.042, 23.304], [2.039, 1.04, 21.828], [3.171, 7.887, 17.889], [4.472, 7.926, 19.56], [8.402, 9.791, 21.549], [2.042, 8.041, 21.829], [3.592, 6.975, 14.399], [8.733, 8.038, 23.356], [0.674, 8.042, 23.301], [7.289, 4.541, 21.829], [9.854, 4.443, 19.169], [2.022, 1.023, 13.544], [0.445, 2.597, 19.215], [5.717, 8.784, 15.181], [4.969, 2.102, 17.243], [6.57, 3.07, 15.812], [1.797, 9.975, 15.822], [2.802, 4.482, 18.334], [0.54, 6.504, 15.955], [9.848, 2.199, 17.466], [8.516, 3.977, 16.029], [7.363, 1.094, 15.992], [10.382, 2.896, 15.638], [5.414, 1.998, 14.422], [8.448, 7.92, 18.465], [3.367, 0.442, 15.812], [7.503, 3.914, 12.883], [0.835, 4.579, 15.79], [6.587, 9.974, 17.659], [2.337, 7.825, 13.549], [4.478, 4.501, 18.875], [4.977, 3.852, 12.5], [5.403, 6.752, 14.908], [1.445, 10.328, 17.579], [2.101, 9.529, 14.022]]}, "run_times": ["melt and quench of 2 cells with the learned potential PET-MAD, 64 runs (166 atoms): 2,160 to 4,729 s each on 4 vCPUs (Intel Xeon).", "r²SCAN relaxation, 128 runs (166 atoms): 83 to 837 s each on 16 vCPUs (AMD EPYC, Intel Xeon).", "HSE06 single point, 4 runs (166 atoms): 379 to 714 s each on 16 vCPUs (AMD EPYC, Intel Xeon)."]}